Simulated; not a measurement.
{"formula": "IrF3", "space_group": "Fd-3m", "property": "refractive index and optical absorption", "method": {"name": "r²SCAN with spin–orbit coupling, by independent particles, with the shift that would give HSE06's gap without the coupling, and without excitons, local fields or phonons", "program": "dft", "known_error": "In our tests it missed 15 measured gaps of compounds of Tl, Pb or Bi by 0.4 eV on average, mostly too low, and eight refractive indices were 4% too high."}, "notes": ["Each transition is smeared by 0.1 eV, which limits how well an onset is placed.", "If this gap lies between the filled and the empty d levels of Ir, excitations within that shell can absorb light far below it.", "The onsets share the error of HSE06's gap. We have no test on such crystals, and in our tests on nine compounds of Pd, Pt or Ir without moments, none an oxide, fluoride or chloride, HSE06 missed the measured gap by 0.3 eV on average, either way.", "The remaining notes are on the crystal's structure and ground state.", "In our tests on compounds of Rh, Ir, Pd, Pt or Au with oxygen or a halogen, the gap in r²SCAN was typically 30 to 50% narrower than HSE06's, which may itself be too wide.", "With spin–orbit coupling a gap in r²SCAN is usually too narrow, so it needn't be nearer the real one than the gap without."], "caution": "Some of these results are doubtful; see the notes after them.", "structure": {"origin_choice": 2, "cell": {"a": 10.303}, "sites": [["Ir", "16c", 0, 0, 0], ["F", "48f", 0.3316, 0.125, 0.125]], "relaxed_in": "r²SCAN", "starting_structure": "a calculated one from the Open Quantum Materials Database"}, "values": {"refractive_index_at_long_wavelengths": 1.72, "electronic_permittivity": 2.95, "refractive_index_at_589_nm": 1.77, "abbe_number": 17, "onset_of_direct_absorption_at_1_per_μm_eV": 3.37, "onset_above_band_gap_eV": 0.21, "onset_of_direct_absorption_at_10_per_μm_eV": 4.06, "direct_absorption_at_589_nm_per_μm": 0, "efficiency_of_an_ideal_solar_cell_0.5_μm_thick_by_direct_absorption_percent": 2.0}, "ground_state": {"method": "r²SCAN", "program": "dft", "energy_above_hull_meV_per_atom": 26, "magnetic_order": "none"}, "notes_on_the_results": {"notes": ["Every transition is moved up by 1.60 eV, which without the coupling would make the least direct gap 3.51 eV, as in HSE06. The coupling narrows r²SCAN's least direct gap by 0.35 eV, to 1.57 eV, which the shift makes 3.16 eV. It narrows r²SCAN's band gap by 0.33 eV, and the same change turns the 3.49 eV in HSE06 into 3.16 eV.", "Up to 10 eV, the mean ε₂, smoothed by 0.1 eV, has a peak of 3.1 at 5.0 eV.", "Sunlight (AM1.5G) offers 1.2 mA/cm² above the band gap of 3.16 eV, of which a film 500 nm thick on a mirror, with no reflection at its front, absorbs 0.8. With only the radiative loss of a perfect absorber with that gap, a film's efficiency would be 2.0%. That is as uncertain as the absorption near the edge.", "Without the coupling, by the same functional and shift, absorption would reach 1 per μm at 3.57 eV, which is 0.08 eV above its band gap of 3.49 eV; the index at 589 nm would be 1.79; the Abbe number would be 17.0; a film's efficiency would be 1.0%.", "The shift exceeds the unshifted direct gap with the coupling, so the strength of the absorption near the edge is uncertain.", "The remaining notes are on the crystal's structure and ground state.", "The crystal lies 26 meV per atom above another structure of this formula, a measured one (COD 2310601) in space group R-3c."]}, "run_times": {"this_property": ["r²SCAN single point (16 atoms, 4×4×4 k-mesh): 7 s on 4 vCPUs (AMD EPYC).", "HSE06 single point (16 atoms, 4×4×4 k-mesh): 14 s on 16 vCPUs (AMD EPYC).", "r²SCAN+SOC single point with band energies (16 atoms, 4×4×4 k-mesh, with a search for the band edges over many further k-points): 9 s on 16 vCPUs (AMD EPYC).", "r²SCAN+SOC single point with independent-particle optics (16 atoms, 4×4×4 k-mesh, 24×24×24 k-mesh for the optics, 304 bands): 11 min on 16 vCPUs (AMD EPYC).", "r²SCAN single point with independent-particle optics (16 atoms, 4×4×4 k-mesh, 24×24×24 k-mesh for the optics, 152 bands): 76 s on 16 vCPUs (AMD EPYC).", "r²SCAN single point with independent-particle optics (16 atoms, 4×4×4 k-mesh, 152 bands, k·p interpolation between the k-points): 38 s on 4 vCPUs (AMD EPYC).", "Together these used 3.4 vCPU-hours."]}}